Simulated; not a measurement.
{"formula": "C10H12F6O6", "space_group": "P2_1/c", "property": "Bader charges", "method": {"name": "r²SCAN+rVV10, with Bader's analysis of the density", "program": "our DFT code", "known_error": "In our tests on over 100 crystals, our DFT code's and VASP's mean charges of an element differed by 0.01 e in the median, and by about 0.3 e at most, in perchlorates, where our DFT code's match a calculation with all the electrons."}, "notes": ["Sites are numbered by element in the order of the structure's list, and are given only where an element's atoms differ by 0.05 e or more.", "A Bader charge is not an oxidation state: in a salt it's usually smaller, and in an alloy it also counts how the atoms share the space.", "Our own script averages the atoms' charges, and gives any maximum of the density on a bond between two like atoms of a non-metal or metalloid to those atoms.", "The remaining notes are on the crystal's structure and ground state.", "In a crystal of molecules, the gap in r²SCAN+rVV10 was typically 35 to 45% narrower than by G₀W₀ in our tests."], "values": {"mean_charges_e": {"C": 0.92, "H": 0.17, "O": -1.19, "F": -0.68}, "charges_of_unlike_sites_e": {"C1": 0.4, "C2": 0.04, "C3": 1.72, "C4": 0.57, "C5": 1.87, "H1": 0.07, "H2": 0.03, "H3": 0.06, "H4": 0.05, "H5": 0.14, "H6": 0.65, "O1": -1.15, "O2": -1.23, "O3": -1.19}, "mean_basin_volumes_Å3": {"C": 6.0, "H": 5.4, "O": 15.2, "F": 14.5}}, "structure": {"cell": {"a": 6.997, "b": 4.917, "c": 17.996, "beta": 99.98}, "sites": [["C", "4e", 0.0758, 0.0191, 0.1089], ["C", "4e", 0.0927, 0.5324, 0.5276], ["C", "4e", 0.1697, 0.1075, 0.82], ["C", "4e", 0.3243, 0.1776, 0.3155], ["C", "4e", 0.4299, 0.0993, 0.3944], ["H", "4e", 0.028, 0.2254, 0.1187], ["H", "4e", 0.1337, 0.7448, 0.5215], ["H", "4e", 0.2117, 0.523, 0.6471], ["H", "4e", 0.2127, 0.0914, 0.015], ["H", "4e", 0.2509, -0.0057, 0.2902], ["H", "4e", 0.4773, 0.6239, 0.2454], ["O", "4e", 0.0686, 0.172, 0.8728], ["O", "4e", 0.1488, 0.5921, 0.2802], ["O", "4e", 0.4586, 0.2196, 0.7736], ["F", "4e", 0.3231, 0.5617, 0.9312], ["F", "4e", 0.4057, 0.037, 0.6102], ["F", "4e", 0.4801, 0.1789, 0.937]], "relaxed_in": "r²SCAN+rVV10", "starting_structure": "a measured one from the Crystallography Open Database"}, "ground_state": {"method": "r²SCAN+rVV10", "program": "our DFT code", "energy_above_hull_meV_per_atom": 234, "magnetic_order": "none"}, "notes_on_the_results": {"notes": ["The remaining notes are on the crystal's structure and ground state.", "Its volume ends 6% smaller than in the measured structure from which it began. The calculation leaves out thermal and zero-point expansion."]}, "run_times": {"this_property": ["Our DFT code, r²SCAN+rVV10 single point with Bader charges (68 atoms, 72 k-points): 27 s on 16 vCPUs (AMD EPYC)."]}}